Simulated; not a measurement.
{"formula": "LiTlPaCl6", "space_group": "P-31c", "property": "magnetic ground state among collinear orders", "method": {"name": "r²SCAN+rVV10", "program": "dft", "known_error": "On compounds of Ce, Yb and the actinides in our tests, it told rightly whether a magnet has a net moment or is an antiferromagnet in 29 of 41, and gave moments to 30 of 43 that have no magnetic order. Its competing phases and elements may have used any of our builds. Put on one zero, their energies agreed within 0.13 meV per atom in nine of ten, but about one magnetic run in fifty ended in another state."}, "notes": ["The moments are spins alone, and a site's is that within a sphere whose radius is about 0.4 of its atom's shortest bond.", "The values with spin–orbit coupling rest on a further run, with no atom moved and the spins started along c. All the others leave it out.", "Few compounds of Pa have been made, so a missing competing phase is likelier than usual.", "A partly filled 5f shell has several states in r²SCAN, and a calculation can end in one that is up to 0.1 eV per atom above the lowest, with another gap and another ranking of the magnetic orders.", "The moments on protactinium are the spins alone, without the orbital moment, which opposes the spin and is usually as large or larger. The real moments on protactinium, and their order, may be quite different, or they may vanish.", "r²SCAN puts the filled 5f levels of protactinium too high and the empty ones too low, so the real gap may be much wider than r²SCAN's, as it was by 1.5 to 2 eV in our tests of three dioxides.", "With spin–orbit coupling a gap in r²SCAN+rVV10 is usually too narrow, so it needn't be nearer the real one than the gap without."], "caution": "Some of these results are doubtful; see the notes after them.", "structure": {"cell": {"a": 6.762, "c": 13.63}, "sites": [["Li", "2c", "1/3", "2/3", 0.25], ["Tl", "2b", 0, 0, 0], ["Pa", "2d", "2/3", "1/3", 0.25], ["Cl", "12i", 0.0085, 0.3743, 0.1398]], "relaxed_in": "r²SCAN+rVV10", "starting_structure": "a calculated one from the Alexandria database"}, "values": {"magnetic_order": "ferromagnetic", "kind_of_order_is_decided_in_this_method": false, "net_moment_μB_per_formula_unit": 1.0, "magnetisation_T": 0.043, "site_moments_μB": {"Pa": 0.93}, "with_spin_orbit": {"sizes_of_spin_moments_μB": {"Pa": 0.86}, "net_spin_moment_μB_per_formula_unit": 0.93}, "without_it_on_the_same_k_points": {"sizes_of_spin_moments_μB": {"Pa": 0.93}, "net_spin_moment_μB_per_formula_unit": 1.0}, "list_of_orders": [{"order": "parallel spins", "energy_meV_per_magnetic_atom": 0}, {"order": "spins opposed in none of the Pa–Pa pairs at 6.76 Å and half at 7.85 Å", "energy_meV_per_magnetic_atom": 0.0}, {"order": "spins opposed in none of the Pa–Pa pairs at 6.76 Å and all at 7.85 Å", "energy_meV_per_magnetic_atom": 0.0}, {"order": "spins opposed in 2/3 of the Pa–Pa pairs at 6.76 Å and 1/3 at 7.85 Å", "energy_meV_per_magnetic_atom": 0.1}]}, "ground_state": {"method": "r²SCAN+rVV10", "program": "dft", "energy_above_hull_meV_per_atom": 23}, "notes_on_the_results": {"notes": ["By their coarse meshes of k-points, the list's energies can be several meV off.", "The lowest orders that were compared lie within 1 meV per magnetic atom of each other, so in this method the crystal would order only below about 10 K, if at all, unless other pairs of spins couple more strongly.", "The magnetic order is undecided, since the lowest states are too close to rank with confidence. One of them has opposed spins and no net moment, and the values are for another.", "This is the lowest state found from seven collinear starts. The list's distances and energies, per Pa, are from rougher runs with fewer k-points, on the structure relaxed from parallel spins. The list leaves out further states, from +0.1 up."]}}